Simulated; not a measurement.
{"formula": "Sc4GeAsS2", "space_group": "P2/m", "property": "relaxed structure and formation energy", "method": {"name": "r²SCAN", "program": "dft", "known_error": "On compounds other than oxides and halides in our tests, it missed measured formation enthalpies by 0.06 eV per atom and volumes by 1.6% on average. Its competing phases and elements may have used any of our builds. Put on one zero, their energies agreed within 0.13 meV per atom in nine of ten, but about one magnetic run in fifty ended in another state."}, "notes": ["A learned potential took the relaxation's first steps, and DFT finished it. No distortion of lower symmetry was looked for, except any that an order of spins or orbitals brings, so the crystal may be unstable against one.", "The hull is built from a list of measured and predicted phases of these elements, in the same method. Most of those were relaxed by a learned potential and then loosely by DFT, which in a few left the potential's cell as it was.", "In our tests the cohesive energies of 22 transition metals missed by 0.4 eV per atom on average, and a compound carries its elements' errors in proportion.", "The states at the Fermi level are averaged over about 0.1 eV.", "A label such as Sc1 counts that element's sites, in the structure's order.", "The formation energy is relative to hcp Sc (ferromagnetic in r²SCAN, unlike the real metal; the moments lower that metal by about 40 meV per Sc atom), diamond Ge, black As (not its usual form) and orthorhombic S₈.", "Our list of phases has no other structure of this formula, so none was compared."], "values": {"formation_energy_eV_per_atom": -1.712, "energy_above_hull_meV_per_atom": 10, "cohesive_energy_eV_per_atom": 5.31, "band_gap_eV": 0.0, "states_at_fermi_level_per_eV_per_atom": 0.23, "unenhanced_sommerfeld_coefficient_mJ_per_K2_per_mol_of_atoms": 0.55, "density_g_per_cm3": 4.2, "volume_Å3_per_atom": 19.33, "magnetic_order": "none", "dimensions_of_bonding": 3, "is_polar": false, "nearest_neighbours_Å": {"Sc–Ge": 2.66, "Sc–As": 2.68, "Sc–S": 2.68}, "neighbours": {"Sc1": "1 Ge at 2.66 Å, 3 S (2 at 2.68 and 1 at 2.71 Å) and 2 As at 2.68 Å", "Sc2": "2 Ge at 2.67 Å, 3 S (1 at 2.68 and 2 at 2.69 Å) and 1 As at 2.69 Å", "Ge": "6 Sc (2 at 2.66 and 4 at 2.67 Å) [octahedron]", "As": "6 Sc (4 at 2.68 and 2 at 2.69 Å)", "S1": "6 Sc at 2.68 Å", "S2": "6 Sc (4 at 2.69 and 2 at 2.71 Å)"}, "shortest_distances_of_other_pairs_Å": {"Sc–Sc": 3.77, "Ge–Ge": 3.79}, "lowest_mixture_of_other_formulas": [{"formula": "Sc3GeS2", "space_group": "Immm", "share_of_atoms": 0.675, "formation_energy_eV_per_atom": -1.76, "structure_is_from": "Alexandria"}, {"formula": "Sc6As5S", "space_group": "C2/m", "share_of_atoms": 0.3, "formation_energy_eV_per_atom": -1.706, "structure_is_from": "Alexandria"}, {"formula": "ScGe", "space_group": "Cmcm", "share_of_atoms": 0.025, "formation_energy_eV_per_atom": -0.895, "structure_is_from": "the Materials Project"}], "energy_above_that_mixture_meV_per_atom": 10}, "structure": {"cell": {"a": 6.573, "b": 3.79, "c": 6.581, "beta": 109.41}, "sites": [["Sc", "2m", 0.2477, 0, 0.7519], ["Sc", "2n", 0.2476, 0.5, 0.2488], ["Ge", "1a", 0, 0, 0], ["As", "1e", 0.5, 0.5, 0], ["S", "1f", 0, 0.5, 0.5], ["S", "1g", 0.5, 0, 0.5]], "relaxed_in": "r²SCAN", "before_relaxation": {"source": "a calculated one from the Alexandria database", "space_group": "P2/m", "cell": {"a": 6.571, "b": 3.795, "c": 6.592, "beta": 109.33}, "sites": [["Sc", "2m", 0.2475, 0, 0.7493], ["Sc", "2n", 0.249, 0.5, 0.2515], ["Ge", "1a", 0, 0, 0], ["As", "1e", 0.5, 0.5, 0], ["S", "1f", 0, 0.5, 0.5], ["S", "1g", 0.5, 0, 0.5]]}}, "notes_on_the_results": {"notes": ["Through its 2 As and 3 S, Sc1 shares edges with 8 Sc, and corners with 9 Sc (Sc–S/As–Sc 89 to 180°). Through its 1 As and 3 S, Sc2 shares edges with 5 Sc, and corners with 10 Sc (Sc–S/As–Sc 89 to 180°). That count leaves out Ge.", "No lower state came from starting with parallel spins."]}, "run_times": {"relaxation_and_ground_state": ["The learned potential PET-MAD, first guess at the structure, which DFT may not use (8 atoms): 11 s on 4 vCPUs (AMD EPYC).", "r²SCAN single point, 4 runs (8 atoms): from 11 s (224 k-points, light settings) to 19 s (224 k-points, spin-polarised, light settings) on 4 vCPUs (AMD EPYC), summing to 60 s.", "r²SCAN single point (8 atoms, 616 k-points): 11 s on 16 vCPUs (AMD EPYC).", "r²SCAN relaxation (8 atoms, 250 k-points, 6 steps): 14 s on 16 vCPUs (AMD EPYC).", "r²SCAN single point with band energies (8 atoms, 288 k-points, bands at 394 k-points): 12 s on 16 vCPUs (AMD EPYC).", "Together these used 15 vCPU-minutes."]}}